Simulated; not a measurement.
{"formula": "Li2VBr4", "space_group": "Cmmm", "property": "magnetocrystalline anisotropy and orbital moments", "method": {"name": "r²SCAN with spin–orbit coupling, in the projected form, by second variation", "program": "dft", "known_error": "On insulators with first-row d³ or high-spin d⁵ ions in our tests, it missed the measured anisotropy by up to 0.35 meV per magnetic atom. On eight of those in the DFT code, second variation missed by up to 0.13 meV, which was half of that crystal's measured value, and gave the wrong sign for one with a tiny anisotropy. r²SCAN has no unique form for spins that can tilt. On 60 random magnets with small cells, in the DFT code but with older PAW data and coarser k-meshes, the spin–orbit part in its multicollinear form, which we trust less, differed from the projected form's by a median of 21%, and had the other sign for 6. In the projected form, second variation came within 10% of self-consistent runs for 56 of the 58 of those that had both."}, "notes": ["Spin–orbit coupling is added to the collinear state by second variation. In r²SCAN the spin moments within atomic spheres are V ±2.57 μB. This calculation leaves out the U, so its moments and gap differ from the ground state's. Without spin–orbit coupling, and on a rough k-mesh, the gap is about 2.6 eV.", "The anisotropy is for 0 K, and includes the dipolar energy. We haven't tested the orbital moments against measurements.", "The remaining notes are on the crystal's structure and ground state.", "In our tests on five chlorides and bromides, the gap in r²SCAN with a U was up to 1.5 eV too narrow.", "r²SCAN+U can choose the wrong magnetic order, or give one to a crystal that really has none."], "caution": "Some of these results are doubtful; see the notes after them.", "values": {"anisotropy_constant_MJ_per_m3": 0.0074, "anisotropy_energy_meV_per_magnetic_atom": 0.0076, "easy_axis": "b", "hard_axis": "c", "direction_is_clear_of_the_known_error": false, "orbital_moments_μB": {"spins along b": {"V": -0.007}, "spins along a": {"V": -0.005}}}, "structure": {"cell": {"a": 7.783, "b": 10.997, "c": 3.834}, "sites": [["Li", "4e", 0.25, 0.25, 0], ["V", "2c", 0.5, 0, 0.5], ["Br", "4g", 0.2622, 0, 0], ["Br", "4j", 0, 0.2584, 0.5]], "relaxed_in": "r²SCAN+U (U = 1 eV on V)", "starting_structure": "a calculated one, made by putting other elements into a structure from the Materials Project or the Crystallography Open Database and relaxing it with the learned potential PET-OMat"}, "ground_state": {"method": "r²SCAN+U", "program": "dft", "energy_above_hull_meV_per_atom": 3, "magnetic_order": "antiferromagnetic"}, "notes_on_the_results": {"notes": ["In the calculated order, spins are opposed in all of the V–V pairs at 3.83 Å. The real crystal's pattern can be another.", "The easiest direction comes out as b. Spins along a cost 0.0076 meV per magnetic atom more, and along c, the hardest, 0.0477. The barrier between the first two is K = 0.0074 MJ/m³, to within about 0.0001 from the k-points and their smearing. K is less than semilocal functionals usually miss by in an insulator, so which direction is easier isn't settled.", "In meV per magnetic atom, the energy along a less that along b is made of +0.0071 from spin–orbit coupling in second variation and +0.0005 from the dipolar fields between the atoms (without a sample's shape). Half the change in each element's spin–orbit energy is Li +0.0000, V −0.0081, Br +0.0144. That splits what two elements cause together equally between them, and would add up to the first part if second order were exact.", "Orbital moments are means over a site's atoms, projected on orthogonalised (Löwdin) atomic orbitals, in second variation, and positive where parallel to the atom's spin.", "The dipolar part is summed over the spin density of the run without spin–orbit coupling. It leaves out each atom's field on itself, taking an atom to be all the points that lie nearest to it. With touching spheres as the atoms, it would be +0.0003 meV per magnetic atom, in place of +0.0005.", "In its projected form, r²SCAN sees the spin density only along the direction that is being tested, so a tilt of the spins away from that direction has no exchange field.", "The finest k-mesh has 360 points, with a smearing of 0.05 eV. The directions are compared by their free energies at that smearing. The PAW data and the cutoff, of 429 eV, are the defaults of the DFT code.", "The remaining notes are on the crystal's structure and ground state.", "Learned potentials relaxed some other structures of this formula and put them higher, and DFT didn't calculate them, so one may still be lower."]}, "run_times": {"this_property": ["r²SCAN single point (14 atoms, 45 k-points, spin-polarised): 17 s on 4 vCPUs (Intel Xeon).", "NumPy and SciPy, dipolar sum over the spin density: 11 s on 4 vCPUs (Intel Xeon).", "r²SCAN single point with force-theorem magnetic anisotropy, continued from the converged state (14 atoms, 45 k-points, 360-point k-mesh for the non-self-consistent bands, spin-polarised): 3.1 min on 4 vCPUs (Intel Xeon).", "Together these used 14 vCPU-minutes."]}}